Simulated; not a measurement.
{"formula": "LiAuI2", "space_group": "R-3m", "property": "refractive index and optical absorption", "method": {"name": "r²SCAN with spin–orbit coupling, by independent particles, with the shift that would give HSE06's gap without the coupling, and without excitons, local fields or phonons", "program": "dft", "known_error": "In our tests it missed 15 measured gaps of compounds of Tl, Pb or Bi by 0.4 eV on average, mostly too low, and eight refractive indices were 4% too high."}, "notes": ["Each transition is smeared by 0.1 eV, which limits how well an onset is placed.", "The onsets share the error of HSE06's gap. In our tests on 150 semiconductors to which it gave 1 to 4 eV, HSE06 missed the measured gap by 0.3 eV on average, and was up to about 1 eV too narrow in ionic ones.", "The remaining notes are on the crystal's structure and ground state.", "In our tests on compounds of Rh, Ir, Pd, Pt or Au with oxygen or a halogen, the gap in r²SCAN+rVV10 was typically 30 to 50% narrower than HSE06's, which may itself be too wide.", "With spin–orbit coupling a gap in r²SCAN+rVV10 is usually too narrow, so it needn't be nearer the real one than the gap without."], "values": {"refractive_index_at_long_wavelengths": 2.09, "electronic_permittivity": 4.36, "refractive_index_at_589_nm": 2.17, "refractive_index_at_589_nm_by_polarisation": {"across c": 1.98, "along c": 2.5}, "birefringence_at_long_wavelengths": 0.452, "birefringence_at_589_nm": 0.52, "abbe_number": 18, "onset_of_direct_absorption_at_1_per_μm_eV": 3.64, "onset_above_band_gap_eV": 0.8, "onset_of_direct_absorption_at_10_per_μm_eV": 4.34, "direct_absorption_at_589_nm_per_μm": 0, "efficiency_of_an_ideal_solar_cell_0.5_μm_thick_by_direct_absorption_percent": 1.1}, "structure": {"cell": {"a": 4.298, "c": 24.685}, "sites": [["Li", "3a", 0, 0, 0], ["Au", "3b", 0, 0, 0.5], ["I", "6c", 0, 0, 0.3965]], "relaxed_in": "r²SCAN+rVV10", "starting_structure": "a calculated one from the Alexandria database"}, "ground_state": {"method": "r²SCAN+rVV10", "program": "dft", "energy_above_hull_meV_per_atom": 104, "magnetic_order": "none"}, "notes_on_the_results": {"notes": ["Every transition is moved up by 0.67 eV, which without the coupling would make the least direct gap 3.48 eV, as in HSE06. The coupling narrows r²SCAN's least direct gap by 0.36 eV, to 2.45 eV, which the shift makes 3.12 eV. It narrows r²SCAN's band gap by 0.36 eV, and the same change turns the 3.19 eV in HSE06 into 2.83 eV.", "Direct absorption that is under 1 per μm, but can still matter in a thick piece, begins at the least direct gap of 3.12 eV.", "Some polarisation reaches 1 per μm at 3.59 eV, and at 3.74 eV all of them do, a spread of 0.14 eV. By axis, it is first reached at 3.59 eV across c and 3.74 eV along c.", "Up to 10 eV, the mean ε₂, smoothed by 0.1 eV, has peaks of 6.2 at 5.3 eV and 6.6 at 7.5 eV.", "Sunlight (AM1.5G) offers 2.9 mA/cm² above the band gap of 2.83 eV, of which a film 500 nm thick on a mirror, with no reflection at its front, absorbs 0.5 by direct transitions. With only the radiative loss of a perfect absorber with that gap, a film's efficiency would be 1.1%.", "Without the coupling, by the same functional and shift, absorption would reach 1 per μm at 3.81 eV, which is 0.62 eV above its band gap of 3.19 eV; the spread between polarisations would be 0.25 eV; the index at 589 nm would be 2.16; the Abbe number would be 18.8; a film's efficiency would be 0.5%."]}, "run_times": {"this_property": ["r²SCAN single point, 2 runs (4 atoms): 5 s (81 k-points) and 13 s (338 k-points) on 4 vCPUs (Intel Xeon).", "r²SCAN single point with band energies, 2 runs (4 atoms, 81 k-points): 6 s (bands at 14 k-points) and 9 s (bands at 51 k-points) on 4 vCPUs (Intel Xeon).", "HSE06 single point with band energies (4 atoms, 81 k-points, bands at 3 k-points): 16 s on 16 vCPUs (Intel Xeon).", "r²SCAN+SOC single point with band energies (4 atoms, 81 k-points, with a search for the band edges over many further k-points): 3 s on 16 vCPUs (AMD EPYC).", "r²SCAN+SOC single point with independent-particle optics (4 atoms, 196 k-points, 24,500-point k-mesh for the optics, 104 bands): 3.7 min on 16 vCPUs (AMD EPYC).", "r²SCAN single point with independent-particle optics (4 atoms, 196 k-points, 24,500-point k-mesh for the optics, 52 bands): 26 s on 16 vCPUs (AMD EPYC).", "r²SCAN single point with independent-particle optics (4 atoms, 196 k-points, 52 bands, k·p interpolation between the k-points): 37 s on 4 vCPUs (Intel Xeon).", "Together these used 75 vCPU-minutes."]}}